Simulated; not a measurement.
{"material": "amorphous La₂Ti₂O₇ on InGaAs₂", "family": "amorphous insulators on silicon, germanium and other cubic channels", "design": {"channel": "InGaAs2", "host": "Ti", "guest": "La", "share": 0.5, "nitrogen": 0}, "what": "one cell of amorphous La₂Ti₂O₇", "formula": "La18Ti18O63", "method": "Quenched from the melt with the learned potential PET-MAD, which also gave the vibrations, and relaxed with its cell in r²SCAN (our DFT code). The gap with vibrations is from one snapshot, so its difference from the gap at rest is noisy. A gap is at Γ. It passes over one filled level for every 20 anions, and up to as many empty ones that are spread over fewer than ten atoms. The optical permittivity is from r²SCAN in VASP.", "check_against_measurements": {"summary": "This method failed its check, against internal photoemission from one group on 12 channels and photoemission from seven groups on silicon. Between channels, a change in the insulator's conduction edge over the channel's valence edge was 0.68 eV off (root mean square), where 0.5 was allowed and predicting no change gives 0.70. A change of insulator was 0.69 eV off for electrons, against 0.64, and 0.87 for holes, against 0.92. Without silica, both were about twice as far off as predicting no change. Against internal photoemission, the conduction edges of insulators other than silica lay 0.5 eV too low on silicon, on average, and 0.5 eV too high on germanium. Barriers for holes were 0.7 eV too high on average, and Al₂O₃'s and HfO₂'s on silicon 0.9 to 2.3 eV too high. Nine of the alloy channels weren't compared, SiGe among them. The channel's gap, which the barrier for electrons subtracts, is unchecked, as are the density, the permittivity and the bonds.", "properties": {}}, "caveats": ["By our own rule, a cell is partly crystallised if its cations' strongest Bragg peak is over half a perfect crystal's. Glassy ones have 0.15 to 0.4 of it, and some lie between.", "The hybrid's gaps of these glasses can miss those of real films by about 2 eV either way. Silica's is 9.9 eV against a measured 8.9 (Afanas'ev and Stesmans, 2000)."], "quench_ps": 14.4, "partly_crystallised": false, "density_g_cm3": 4.953, "optical_permittivity_zz": 4.362, "gap_ev": {"r2scan": 3.833, "hse06": 5.015, "dielectric_dependent_pbe0": 5.583, "dielectric_dependent_pbe0_with_vibrations": 5.231}, "cations": {"La": {"anions_around": 7.333, "median_bond_angstrom": 2.523}, "Ti": {"anions_around": 5.167, "median_bond_angstrom": 1.89}}, "largest_force_left_ev_angstrom": 0.023, "structure_from_learned_potential": {"lattice_angstrom": [[11.309, 0.0, 0.0], [0.0, 11.309, 0.0], [0.0, 0.0, 11.309]], "sites_fractional": [["O", 0.9224, 0.66, 0.9565], ["Ti", 0.8894, 0.8195, 0.9418], ["O", 0.4517, 0.4213, 0.4702], ["O", 0.6456, 0.7288, 0.3268], ["Ti", 0.2538, 0.3113, 0.7518], ["Ti", 0.6439, 0.8178, 0.4761], ["O", 0.7517, 0.331, 0.616], ["Ti", 0.0039, 0.2828, 0.3015], ["O", 0.4831, 0.5836, 0.1978], ["O", 0.3815, 0.7118, 0.6786], ["La", 0.4675, 0.0039, 0.3335], ["O", 0.4722, 0.8164, 0.4768], ["O", 0.1703, 0.8233, 0.1541], ["O", 0.2029, 0.5524, 0.5647], ["O", 0.4007, 0.0301, 0.5392], ["La", 0.5056, 0.3447, 0.2919], ["La", 0.2598, 0.2295, 0.1486], ["La", 0.7686, 0.1897, 0.7752], ["O", 0.9452, 0.1809, 0.8893], ["La", 0.5476, 0.8319, 0.8707], ["O", 0.7761, 0.5304, 0.1201], ["O", 0.5851, 0.0557, 0.8188], ["Ti", 0.5455, 0.7387, 0.1942], ["La", 0.4005, 0.6158, 0.4639], ["O", 0.0907, 0.1491, 0.2855], ["O", 0.6098, 0.6113, 0.8197], ["O", 0.4014, 0.0632, 0.1215], ["O", 0.6567, 0.9678, 0.4455], ["O", 0.9539, 0.4288, 0.2199], ["Ti", 0.1096, 0.425, 0.5226], ["Ti", 0.3315, 0.6065, 0.7901], ["O", 0.0087, 0.6389, 0.1811], ["La", 0.7649, 0.1589, 0.4616], ["O", 0.8444, 0.0685, 0.626], ["O", 0.8441, 0.9989, 0.28], ["O", 0.176, 0.0359, 0.0496], ["O", 0.6471, 0.8125, 0.651], ["O", 0.8843, 0.878, 0.0873], ["O", 0.6178, 0.3242, 0.8585], ["Ti", 0.1069, 0.6889, 0.5054], ["Ti", 0.6791, 0.6557, 0.6881], ["La", 0.8654, 0.786, 0.2797], ["La", 0.2115, 0.1225, 0.4656], ["O", 0.0696, 0.2602, 0.0756], ["O", 0.0015, 0.8939, 0.8532], ["O", 0.6118, 0.9177, 0.1916], ["Ti", 0.2967, 0.9393, 0.1039], ["O", 0.7151, 0.3876, 0.3488], ["La", 0.9673, 0.0735, 0.1008], ["Ti", 0.4857, 0.0847, 0.6874], ["O", 0.6039, 0.7247, 0.0475], ["O", 0.3942, 0.8134, 0.2059], ["O", 0.7384, 0.0943, 0.0498], ["O", 0.3969, 0.2097, 0.7342], ["O", 0.1961, 0.6507, 0.8597], ["O", 0.0527, 0.8045, 0.3833], ["O", 0.6567, 0.3358, 0.1188], ["Ti", 0.344, 0.8794, 0.5952], ["La", 0.5838, 0.5088, 0.0015], ["O", 0.9528, 0.2882, 0.4492], ["O", 0.9523, 0.4309, 0.9548], ["O", 0.622, 0.5689, 0.5671], ["La", 0.8742, 0.8716, 0.6564], ["O", 0.1451, 0.3799, 0.3548], ["O", 0.3592, 0.4468, 0.7494], ["O", 0.225, 0.6386, 0.3062], ["O", 0.2553, 0.9655, 0.3254], ["La", 0.5439, 0.3741, 0.6556], ["Ti", 0.7818, 0.3719, 0.2062], ["O", 0.5936, 0.1666, 0.602], ["O", 0.8606, 0.2263, 0.2292], ["O", 0.3345, 0.8705, 0.9671], ["O", 0.0421, 0.734, 0.6363], ["O", 0.9939, 0.4371, 0.6267], ["Ti", 0.0506, 0.2929, 0.9231], ["O", 0.401, 0.936, 0.7422], ["La", 0.2765, 0.6516, 0.0773], ["O", 0.1961, 0.2966, 0.5989], ["Ti", 0.1985, 0.816, 0.3123], ["O", 0.1922, 0.1955, 0.8553], ["O", 0.8098, 0.777, 0.4813], ["O", 0.141, 0.4037, 0.8239], ["O", 0.2515, 0.7723, 0.4852], ["O", 0.7633, 0.8399, 0.8491], ["Ti", 0.7104, 0.0406, 0.1979], ["La", 0.195, 0.98, 0.8354], ["Ti", 0.9265, 0.5419, 0.0737], ["La", 0.0166, 0.5706, 0.7858], ["O", 0.8333, 0.6212, 0.6866], ["La", 0.5498, 0.1864, 0.9963], ["O", 0.6187, 0.1486, 0.2835], ["O", 0.1861, 0.4754, 0.1371], ["O", 0.4129, 0.6202, 0.928], ["O", 0.3554, 0.1974, 0.3358], ["O", 0.4257, 0.3272, 0.0876], ["La", 0.824, 0.4876, 0.5104], ["O", 0.0211, 0.5605, 0.4297], ["Ti", 0.107, 0.5253, 0.2639], ["O", 0.2008, 0.9572, 0.6231]]}, "structure_after_r2scan": {"lattice_angstrom": [[11.627, 0.112, -0.039], [0.112, 11.224, 0.174], [-0.039, 0.174, 11.231]], "sites_fractional": [["O", 0.9191, 0.6629, 0.9519], ["Ti", 0.8981, 0.8262, 0.9398], ["O", 0.4526, 0.4244, 0.4702], ["O", 0.6467, 0.7254, 0.3284], ["Ti", 0.2523, 0.3087, 0.7497], ["Ti", 0.6437, 0.8155, 0.4756], ["O", 0.748, 0.3214, 0.6215], ["Ti", 0.998, 0.2839, 0.3108], ["O", 0.4821, 0.5811, 0.2033], ["O", 0.3741, 0.7053, 0.6723], ["La", 0.4666, 0.0046, 0.3274], ["O", 0.4752, 0.8127, 0.4775], ["O", 0.1839, 0.816, 0.1481], ["O", 0.1971, 0.5528, 0.5653], ["O", 0.4012, 0.0295, 0.5338], ["La", 0.5058, 0.3501, 0.2905], ["La", 0.2587, 0.2343, 0.1458], ["La", 0.763, 0.1745, 0.7858], ["O", 0.9415, 0.1796, 0.8915], ["La", 0.5582, 0.8382, 0.8755], ["O", 0.778, 0.5296, 0.1146], ["O", 0.5773, 0.0553, 0.8249], ["Ti", 0.546, 0.737, 0.1989], ["La", 0.3947, 0.6158, 0.4642], ["O", 0.0871, 0.1518, 0.2901], ["O", 0.6212, 0.6283, 0.833], ["O", 0.3979, 0.0686, 0.117], ["O", 0.6533, 0.9667, 0.4414], ["O", 0.9531, 0.4269, 0.218], ["Ti", 0.1048, 0.4288, 0.5259], ["Ti", 0.3312, 0.6022, 0.7925], ["O", 0.0047, 0.6377, 0.1771], ["La", 0.758, 0.1621, 0.4656], ["O", 0.8356, 0.0647, 0.6291], ["O", 0.8403, 0.9944, 0.279], ["O", 0.1751, 0.0334, 0.047], ["O", 0.6523, 0.8104, 0.6519], ["O", 0.904, 0.8818, 0.0864], ["O", 0.6137, 0.3248, 0.8606], ["Ti", 0.107, 0.6909, 0.4988], ["Ti", 0.6834, 0.6525, 0.693], ["La", 0.8647, 0.7829, 0.2796], ["La", 0.2193, 0.1282, 0.4634], ["O", 0.0736, 0.2593, 0.0665], ["O", 0.0082, 0.8836, 0.8414], ["O", 0.6129, 0.9201, 0.1869], ["Ti", 0.2971, 0.9415, 0.1008], ["O", 0.7167, 0.39, 0.3516], ["La", 0.9673, 0.0799, 0.1063], ["Ti", 0.4821, 0.0813, 0.6872], ["O", 0.6031, 0.7246, 0.0526], ["O", 0.4015, 0.8143, 0.2085], ["O", 0.7376, 0.0998, 0.0491], ["O", 0.392, 0.2042, 0.7329], ["O", 0.2014, 0.6481, 0.8649], ["O", 0.0526, 0.8099, 0.3736], ["O", 0.6557, 0.3391, 0.123], ["Ti", 0.3479, 0.8771, 0.5928], ["La", 0.5868, 0.5099, 0.0026], ["O", 0.9416, 0.2876, 0.456], ["O", 0.9584, 0.4338, 0.9503], ["O", 0.6259, 0.56, 0.5797], ["La", 0.872, 0.8671, 0.6536], ["O", 0.1341, 0.3782, 0.362], ["O", 0.3576, 0.4426, 0.7495], ["O", 0.2183, 0.6359, 0.3106], ["O", 0.2556, 0.9697, 0.3123], ["La", 0.542, 0.369, 0.6578], ["Ti", 0.7801, 0.3744, 0.208], ["O", 0.5878, 0.1638, 0.6023], ["O", 0.8596, 0.2275, 0.2331], ["O", 0.338, 0.874, 0.9648], ["O", 0.0405, 0.7363, 0.6276], ["O", 0.9933, 0.4379, 0.6332], ["Ti", 0.0494, 0.2904, 0.9139], ["O", 0.4107, 0.9268, 0.7371], ["La", 0.2896, 0.6457, 0.0834], ["O", 0.1933, 0.2964, 0.598], ["Ti", 0.1975, 0.821, 0.3092], ["O", 0.1848, 0.1896, 0.8465], ["O", 0.8061, 0.7735, 0.4791], ["O", 0.1439, 0.4037, 0.822], ["O", 0.2497, 0.7776, 0.4792], ["O", 0.772, 0.8639, 0.8522], ["Ti", 0.7087, 0.0418, 0.1983], ["La", 0.1946, 0.9729, 0.8327], ["Ti", 0.926, 0.5399, 0.0697], ["La", 0.0237, 0.5777, 0.7868], ["O", 0.8352, 0.6225, 0.6921], ["La", 0.5461, 0.1892, 0.003], ["O", 0.6142, 0.1498, 0.2787], ["O", 0.1864, 0.4744, 0.1417], ["O", 0.4174, 0.6145, 0.9259], ["O", 0.3555, 0.2031, 0.3321], ["O", 0.4246, 0.3326, 0.0891], ["La", 0.8235, 0.4808, 0.5203], ["O", 0.0172, 0.5655, 0.4293], ["Ti", 0.1033, 0.5274, 0.2633], ["O", 0.2097, 0.9592, 0.6219]]}, "run_times": ["r²SCAN and HSE06 on the channel's crystal in our DFT code (8 atoms): 279 s on 16 vCPUs (AMD EPYC).", "melt, quench and vibrations of the glass with PET-MAD, 6 runs (99 atoms): 1,944 to 2,293 s each on 4 vCPUs (AMD EPYC).", "r²SCAN relaxation of the glass in our DFT code, 6 runs (99 atoms): 175 to 718 s each on 16 vCPUs (AMD EPYC, Intel Xeon).", "levels of the glass in our DFT code, once with HSE06 and twice with dielectric-dependent PBE0, 6 runs (99 atoms): 275 to 429 s each on 16 vCPUs (AMD EPYC, Intel Xeon).", "melt and quench of the insulator on the channel with PET-MAD, 10 runs (232 atoms): 532 to 1,101 s each on 16 vCPUs (AMD EPYC, Intel Xeon).", "r²SCAN relaxation of the stack in our DFT code, 10 runs (232 atoms): 402 to 1,232 s each on 16 vCPUs (AMD EPYC, Intel Xeon)."]}